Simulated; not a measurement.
{"step": "cyclo[CH(SiI)CHCHCHCH]* → (Cp)* + SiI*", "abbreviations": {"Cp": "cyclopentadienyl, C5H5"}, "face": "NiSi(010)", "about": "Part of a network of reactions for the thermal atomic layer deposition of NiSi on itself. The slab was cut from the crystal at rev-vdW-DF2's lattice (a = 5.156, b = 3.364, c = 5.600 Å), and is 6.7 Å thick, with its lowest 40% of atoms held and Ni and Si outermost. In rev-vdW-DF2 its surface energy is 16% above that of the lowest face that was tried, (111), at chemical potentials midway between those of the film's equilibria with its two neighbouring solids. In rev-vdW-DF2's tests of this slab with Cl, CO and an adatom, a finer k-mesh than the energies' moved an energy of adsorption by up to 0.01 eV (0.9%), a wider cell (where the site was the same) by 0.05 eV (3.9%), and more held layers by 0.03 eV (2.3%), where the percentages are of those energies' mean size. Large adsorbates in the wide cell also shift the top atoms sideways, by up to 0.5 Å, which those tests don't cover. ", "method": "Plane-wave PAW DFT in our DFT code. rev-vdW-DF2 made the structures and vibrations, from starts that learned potentials proposed, and r²SCAN+rVV10, optB88-vdW and RPBE are single points on those structures. optB88-vdW is close kin to rev-vdW-DF2, so their agreement shows little, and RPBE has no dispersion, so it binds large fragments too weakly. A star marks what is adsorbed. Each fragment is alone in its cell on a clean face, where a film that grows is crowded and rough. Energies are electronic, with no zero-point energy unless they say so. The slab is Ni40Si40, with its lowest 32 atoms held, in a cell of 1.16 nm² by 22.5 Å, with a dipole correction. Its k-mesh is 2×2 shifted for structures and 3×3 shifted for energies, which are extrapolated from a Gaussian smearing of 0.2 eV. Each energy had a search for lower electronic states. rev-vdW-DF2's also tested for a magnet, and the other methods have spin only where it found one. Wavenumbers are with the slab held still, so by the reduced mass the stretch of a bond to one of its atoms is too low, by up to about half where that atom is much the lighter. Reactants and products are each at their lowest found, and apart, from runs that aren't among those timed here. Atoms count as bonded within 1.22 times the sum of their covalent radii plus 0.1 Å, and hollows of different stacking aren't told apart.", "search": "The learned potential PET-MAD began 18 scans and 40 guesses with the bonds half made, and refined the lowest, which it also tried at 24 other places. Another learned potential climbed from 32 copies of the lowest tops. DFT tried 4 of the lowest paths, and a lower one may exist. Moves between sites and conformers are taken to be faster than the step. One calculator jumped between all these structures, which is the likely cause of any warning on its trajectory's energy.", "known_errors": ["Against 15 barriers of small molecules on Ru, Rh, Ir and NiAl, derived from measurements (three are those of functionals that match molecular beams, one of them RPBE), the mean absolute error was 0.41 eV (46% of the mean size) in rev-vdW-DF2, 0.50 (55%) in r²SCAN+rVV10, 0.35 (39%) in optB88-vdW and 0.16 (18%) in RPBE. On average rev-vdW-DF2 put the 7 from the gas 0.56 eV (77%) too low, the 5 splittings on the surface 0.29 eV (31%) too low and the 3 recombinations 0.28 eV (22%) too high. In rev-vdW-DF2, 29 differences between them of over 0.2 eV (0.87 on average) were 58% off, and 86% had the right sign. So rev-vdW-DF2 missed our pass mark (0.2 eV and 25%, with differences under 50% off and 85% right in sign). RPBE met it. Trends between faces are barely tested. No measured case had a halogen, a precursor or a large ligand, or was on Mo or a silicide.", "A random 162 steps were searched again on PET-MAD alone, about three times as hard and from another seed. In rev-vdW-DF2 its top was over 0.1 eV lower (about 14% of a typical barrier) in 24, and that much higher in 11. Only 10 of the lower ones were converged saddles that lead to the products, and those were at most 0.5 eV lower.", "As a test of the program alone, VASP made r²SCAN+rVV10 single points on the same structures for 1099 steps of smaller fragments without spin. Its barriers differed from our DFT code's by a mean 0.004 eV (0.6% of their mean size), and by at most 0.03."], "outcome": "The top is a saddle that was converged on DFT's forces, with a negative curvature along its mode. DFT relaxations from its two sides gave the structures before and after it. Those could stop at 0.05 eV/Å, so either may be a shelf and no true minimum.", "top_above_the_reactants_eV": {"r²SCAN+rVV10": 0.82, "optB88-vdW": 0.66, "RPBE": 0.56}, "reaction_energy_eV": {"rev-vdW-DF2": -0.27, "r²SCAN+rVV10": -0.27, "optB88-vdW": -0.21, "RPBE": -0.45, "range": "0.24 eV, 80% of their mean size (0.06 eV without RPBE)", "signs": "agree"}, "rates": {"about": "By transition-state theory, at kT/h over the highest in free energy of the top and the two sides, with no tunnelling, diffusion or count of equivalent paths. Where two fragments meet, a constant is per site, and is to be multiplied by both coverages. The adsorbate's atoms vibrate harmonically on a rigid slab, with imaginary modes and those under 50 cm⁻¹ raised to that, which understates the entropy of what is loosely bound.", "°C": [200, 300, 400], "forward": {"rev-vdW-DF2_zero_point_change_to_the_top_eV": -0.06, "rev-vdW-DF2_prefactor_over_the_top_at_300_°C_per_s": "2.9e+13", "log10_rate_constant_per_s": {"rev-vdW-DF2": [6.9, 8.1, 9.0], "r²SCAN+rVV10": [5.2, 6.7, 7.8], "optB88-vdW": [6.9, 8.1, 9.0], "RPBE": [8.0, 9.0, 9.7], "range": [2.8, 2.3, 1.9], "range_without_RPBE": [1.7, 1.4, 1.2]}}, "backward": {"rev-vdW-DF2_zero_point_change_to_the_top_eV": -0.05, "rev-vdW-DF2_prefactor_over_the_top_at_300_°C_per_s": "2.9e+13", "log10_rate_constant_per_s": {"rev-vdW-DF2": [3.9, 5.7, 6.9], "r²SCAN+rVV10": [2.3, 4.3, 5.7], "optB88-vdW": [4.6, 6.2, 7.3], "RPBE": [3.1, 4.9, 6.3], "range": [2.3, 1.9, 1.6], "range_without_RPBE": [2.3, 1.9, 1.6]}}}, "in_rev-vdW-DF2": {"apart": {"cyclo[CH(SiI)CHCHCHCH]*": "Si to 1 Ni and 2 Si; C to 1 Si (×2); C to 1 Ni (×2)", "(Cp)*": "C to 1 Si (×3); C to 1 Ni (×2)", "SiI*": "Si to 2 Ni and 2 Si"}, "along_the_path": {"before": {"eV_against_the_top_on_the_structures_mesh": -0.65, "parting_Si2–C3_Å": 1.97, "bonded": "Si to 1 Ni and 2 Si; C to 1 Si (×2); C to 1 Ni"}, "top": {"eV_against_the_top_on_the_structures_mesh": 0.0, "parting_Si2–C3_Å": 2.62, "bonded": "Si to 1 Ni and 2 Si; C to 1 Si (×2); C to 1 Ni"}, "after": {"eV_against_the_top_on_the_structures_mesh": -0.55, "parting_Si2–C3_Å": 3.61, "bonded": "Si to 2 Ni and 2 Si; C to 1 Si (×2); C to 1 Ni (×2)"}}, "at_the_top": {"bonds_to_the_slab_Å": {"Si2–Ni(s)": [2.23], "Si2–Si(s)": [2.35, 2.91], "C5–Si(s)": [1.98], "C7–Si(s)": [1.93], "C9–Ni(s)": [2.15]}, "own_bonds_Å": {"I1–Si2": 2.55, "C3–C5": 1.49, "C5–C7": 1.54, "C7–C9": 1.52, "C3–C11": 1.41, "C9–C11": 1.41}, "bader_charge_e": -1.1, "bader_charges_e": {"I1": -0.45, "Si2": 0.52, "C3": -0.16, "C5": -0.53, "C7": -0.58, "C9": -0.14, "C11": -0.03}, "work_function_eV": {"clean": 5.01, "with_it": 4.7}, "d_band_centre_of_the_bonded_atoms_when_clean_eV": -1.77, "largest_move_of_a_slab_atom_Å": 0.26, "wavenumbers_cm-1": "256i 22 38 76 91 133 183 235 305 320 352 378 562 606 635 697 763 783 857 881 915 965 993 1000 1042 1054 1155 1204 1260 1353 1378 2928 2982 3064 3067 3102", "structure_Å": "I1 0.00 0.00 3.59; Si2 -0.26 -1.19 1.35; C3 -1.29 -3.32 2.48; H4 -0.79 -2.70 3.22; C5 -0.66 -4.52 1.86; H6 0.27 -4.86 2.34; C7 -1.76 -5.60 1.81; H8 -1.60 -6.42 2.53; C9 -3.03 -4.80 2.06; H10 -3.96 -5.27 2.40; C11 -2.68 -3.49 2.47; H12 -3.40 -2.75 2.84; Si(s) -0.02 -3.82 0.13; Si(s) -2.21 -0.95 0.05; Ni(s) 1.33 -1.98 0.00; Si(s) -2.26 -6.16 0.03; Ni(s) -3.78 -4.40 0.09"}}, "run_times": ["a search for a fragment's poses with the learned potential PET-MAD (92 atoms): 705 s on 16 vCPUs (AMD EPYC).", "a search for a step's saddles with the learned potential PET-MAD (92 atoms): 1,612 s on 16 vCPUs (AMD EPYC).", "rev-vdW-DF2 search for a saddle and its ends in our DFT code, with the learned potential PET-MAD choosing the steps, 2 runs (92 atoms): 606 to 8,469 s each on 16 vCPUs (Intel Xeon).", "rev-vdW-DF2 relaxation of a slab in our DFT code (80 atoms): 40 s on 16 vCPUs (Intel Xeon).", "rev-vdW-DF2 single point on a slab in our DFT code, with a search for lower electronic states, 3 runs (80 to 92 atoms): 25 to 288 s each on 16 vCPUs (AMD EPYC, Intel Xeon).", "r²SCAN+rVV10 single point on a slab in our DFT code, with a search for lower electronic states, 2 runs (80 to 92 atoms): 243 to 335 s each on 16 vCPUs (Intel Xeon).", "optB88-vdW single point on a slab in our DFT code, with a search for lower electronic states, 2 runs (80 to 92 atoms): 48 to 65 s each on 16 vCPUs (Intel Xeon).", "RPBE single point on a slab in our DFT code, with a search for lower electronic states, 2 runs (80 to 92 atoms): 28 to 119 s each on 16 vCPUs (AMD EPYC, Intel Xeon).", "searches for saddles and their ends with a learned potential, and not DFT (92 atoms): 26 s on one shared H100.", "rev-vdW-DF2 force constants of an adsorbate by finite differences in our DFT code, 2 runs (92 atoms): 669 to 928 s each on 16 vCPUs (Intel Xeon)."]}